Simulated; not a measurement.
{"material": "amorphous Ge₄₈Te₃₄Se₁₈", "nominal_atomic_percent": {"Ge": 48.0, "Se": 18.0, "Te": 34.0}, "how_its_cells_were_made": "A learned potential (a NEP) cooled 6 melts of about 100 atoms (starting temperature 1200 K) at 0.7 to 2.1 K/ps, under 0.3 GPa, and another, PET-MAD, annealed them. VASP, in r²SCAN+rVV10 without spin, then relaxed each glass's atoms and volume at 0 K. The melts were cooled under a load, which was chosen to bring six trial glasses near their measured densities. So fast a quench leaves more disorder than a real glass has, and the composition may really crystallise or unmix.", "cell": "Number 1 of 6. One cell's values scatter about the glass's.", "atoms_in_the_cell": {"Ge": 48, "Se": 18, "Te": 34}, "structure": {"method": "A learned potential's quench, last relaxed in r²SCAN+rVV10 by our DFT code.", "cubic_cell_side_angstrom": 14.345, "positions_angstrom": {"Ge": [[5.94, 8.71, 2.09], [4.19, 1.23, 12.1], [9.13, 13.38, 11.49], [0.44, 4.31, 2.01], [14.2, 10.44, 9.18], [11.78, 10.28, 8.49], [0.71, 7.37, 6.94], [9.28, 8.55, 3.54], [5.72, 6.84, 4.77], [0.5, 4.2, 11.88], [8.47, 9.91, 14.04], [11.86, 10.24, 12.33], [2.11, 12.8, 13.71], [4.65, 6.18, 11.31], [12.43, 1.55, 2.49], [10.93, 2.85, 9.55], [2.28, 10.0, 2.41], [5.99, 5.9, 7.07], [8.45, 3.74, 10.05], [3.43, 8.88, 9.26], [2.45, 12.85, 9.43], [5.14, 3.6, 7.13], [9.03, 3.14, 1.81], [2.92, 6.92, 1.32], [12.34, 14.18, 8.15], [8.88, 8.0, 7.86], [0.62, 13.02, 2.78], [10.81, 4.82, 1.25], [7.97, 13.91, 3.34], [6.08, 10.83, 10.52], [13.47, 7.43, 0.2], [14.27, 3.77, 7.88], [1.74, 5.09, 4.62], [5.24, 7.18, 9.09], [5.03, 13.15, 1.66], [0.62, 1.13, 1.8], [1.23, 11.46, 7.27], [7.06, 4.98, 13.35], [4.21, 13.9, 3.91], [2.37, 5.81, 12.26], [4.38, 2.45, 4.94], [2.54, 1.49, 8.01], [11.31, 0.32, 4.44], [11.88, 10.85, 4.28], [9.87, 7.6, 13.38], [10.61, 11.2, 6.44], [1.63, 1.91, 12.0], [6.21, 0.78, 10.02]], "Se": [[0.16, 11.08, 1.48], [10.51, 7.33, 1.44], [2.8, 6.51, 6.34], [3.88, 9.73, 11.4], [7.66, 6.61, 3.38], [13.59, 5.62, 6.31], [0.8, 6.74, 2.66], [7.22, 13.85, 1.09], [3.65, 13.19, 11.63], [4.97, 9.04, 4.37], [12.22, 7.84, 12.27], [7.13, 11.61, 12.6], [2.55, 12.02, 4.03], [10.8, 10.99, 14.28], [3.49, 10.44, 7.51], [4.05, 14.03, 7.89], [7.93, 10.26, 2.28], [5.81, 4.09, 11.48]], "Te": [[8.04, 1.68, 11.87], [1.57, 8.04, 13.38], [3.04, 4.45, 0.02], [1.68, 2.15, 5.63], [12.82, 4.74, 10.19], [8.57, 5.54, 7.09], [9.61, 4.93, 12.77], [0.1, 9.52, 5.65], [0.9, 7.88, 9.56], [12.39, 4.03, 3.47], [3.42, 3.65, 9.1], [4.33, 4.85, 3.55], [11.51, 0.55, 10.67], [13.32, 4.7, 14.0], [7.26, 2.22, 7.94], [14.33, 0.41, 13.57], [7.76, 13.08, 9.14], [5.91, 7.36, 13.32], [3.55, 0.63, 0.43], [10.29, 12.76, 2.88], [8.54, 2.01, 4.14], [13.44, 13.0, 5.01], [4.31, 10.79, 0.69], [10.7, 1.54, 0.48], [0.66, 0.76, 9.7], [11.99, 2.37, 7.07], [8.24, 10.0, 6.3], [6.4, 12.92, 5.13], [7.44, 8.23, 10.1], [14.06, 11.45, 11.58], [9.88, 13.73, 6.89], [10.14, 10.74, 10.46], [11.38, 7.74, 8.28], [6.61, 3.33, 0.94]]}}, "density": {"method": "The volume that VASP's r²SCAN+rVV10 gave after the learned potential's quench.", "known_error": "It was about 4% under the measured density in 32 chalcogenide glasses and films.", "g_per_cm3": 5.2}, "thermal_conductivity": {"method": "Calculated by the harmonic theory of Allen and Feldman, in r²SCAN+rVV10 without spin, by our plane-wave PAW DFT code. That relaxed the cell's atoms again at its volume, to 0.003 eV/Å, and found its force constants by perturbation theory, at 300 eV and Γ. They were interpolated to 4×4×4 wavevectors, with the long-ranged forces of the Born charges. A mode's diffusivity sums its couplings to the others by the heat flux, and we gave that sum's delta function a Gaussian's standard deviation of 0.35 meV, which is four spacings of the lower half of the modes. The modes have Bose–Einstein statistics, and the structure is frozen at every temperature. Anharmonicity, the long free paths of sound waves, any electrons' heat and a film's interfaces are left out.", "known_error": "It usually reads low, and it failed its check on changes. For about 35 chalcogenide glasses and films at room temperature, it gave a median of about 0.75 of the measured value, and 0.6 to 1.15 for eight in ten. Most bulk selenides read about 0.7, as did Ge₂Sb₂Te₅, the best-measured film, while one laboratory's films and two Te-rich glasses mostly read high. It followed the changes among bulk Ge–Ga–Se glasses, but among like tellurides it did worse than assuming none. Other temperatures are unchecked, and many such glasses soften or crystallise below 600 K.", "at_300_k_w_per_m_k": 0.169, "along_x_y_and_z_at_300_k_w_per_m_k": [0.18, 0.163, 0.165], "by_temperature_w_per_m_k": {"100 K": 0.155, "150 K": 0.163, "200 K": 0.167, "250 K": 0.169, "300 K": 0.169, "400 K": 0.17, "500 K": 0.171, "600 K": 0.171}}, "dielectric_response": {"method": "Perturbation theory in r²SCAN+rVV10 by our DFT code, on one shifted k-point, with the ions' part from the harmonic modes at Γ. One soft mode can dominate that part in a cell.", "known_error": "These weren't checked against measurements, and defect levels in a quenched cell's gap can inflate them. In 99 chalcogenide cells the electronic constant was a median 6% above that of a method in VASP, and the static one 9%. In this cell, the program warned that the k-points may be too few for this response.", "electronic_dielectric_constant": 14.8, "static_dielectric_constant": 27.9, "mean_born_charges_e": {"Ge": 1.99, "Se": -2.31, "Te": -1.59}}, "notes_on_the_results": {"remarks": ["1 of the 6 melts showed Bragg peaks at first, and ended amorphous only when cooled again, faster."]}, "run_times": ["r²SCAN+rVV10 relaxation, perturbation theory with a field and Allen–Feldman sums in our DFT code (100 atoms): 1,157 s on 16 vCPUs (AMD EPYC)."]}